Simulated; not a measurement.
{"formula": "Ag2Se", "space_group": "Pnma", "property": "refractive index and optical absorption", "method": {"name": "r²SCAN by independent particles, moved to HSE06's gap, without excitons, local fields, phonons or spin–orbit coupling", "program": "dft"}, "notes": ["Coordinates of k are in the reciprocal axes of the conventional cell.", "The remaining notes are on the crystal's structure and ground state.", "r²SCAN puts Cu's and Ag's filled d levels too high, so such a compound's gap is typically 0.6 to 1.1 eV too narrow, and can close."], "caution": "Some of these results are doubtful; see the notes after them.", "values": {"refractive_index_at_589_nm": null, "onset_of_direct_absorption_at_1_per_μm_eV": null}, "structure": {"cell": {"a": 7.163, "b": 4.887, "c": 6.993}, "sites": [["Ag", "4c", 0.0763, 0.25, 0.2012], ["Ag", "4c", 0.3899, 0.25, 0.9292], ["Se", "4c", 0.2823, 0.25, 0.5307]], "relaxed_in": "r²SCAN", "starting_structure": "a calculated one from the Open Quantum Materials Database"}, "ground_state": {"method": "r²SCAN", "program": "dft", "energy_above_hull_meV_per_atom": 9, "magnetic_order": "none"}, "notes_on_the_results": {"notes": ["The unshifted direct gap is under 0.15 eV. The dipoles grow as one over that gap, and a shift doesn't shrink them, so the absorption near the edge can be far too high. So none of the figures in these notes is given as a value.", "Optical spectrum by independent particles, in the DFT code with r²SCAN, without excitons, local fields, phonons or spin–orbit coupling. Every transition is moved up by 0.23 eV, which makes the least direct gap 0.36 eV, as in HSE06. The band gap in HSE06 is 0.29 eV, and without phonons nothing is absorbed between the two.", "The transition across r²SCAN's least direct gap, at a point near k = (0.01, 0.06, 0.12), is weak: its Kane energy 2|p|²/m is 0.48 eV, as a mean over polarisations (0.00 along a, 1.1 along b and 0.37 along c). The first one at that point whose mean Kane energy is 1 eV or more lies 0.64 eV higher.", "Averaged over polarisations, absorption reaches 1 per μm (10⁴ cm⁻¹) at 0.36 eV, which is 0.07 eV above the band gap of 0.29 eV, and 10 per μm at 1.32 eV. At 589 nm (2.10 eV) it is 29 per μm.", "Some polarisation reaches 1 per μm at 0.36 eV, and at 0.56 eV all of them do, a spread of 0.20 eV. By axis, it is first reached at 0.56 eV along a, 0.36 eV along b and 0.36 eV along c.", "Up to 7 eV, the mean ε₂ has peaks of 6.0 at 0.5 eV, 11 at 3.2 eV and 10 at 4.3 eV.", "With the ions held, the mean permittivity is 16.60 in the static limit, for a long-wave index of 4.07 and a birefringence of 0.638. At 589 nm the mean refractive index is 3.77 (3.32 along a, 4.01 along b and 3.95 along c), with a birefringence of 0.693. That photon's energy lies above the direct gap, so the index there is the real part of a complex one, and can change fast with the wavelength. The mean index doesn't rise from 656 nm to 486, where it is 3.85 and 3.46, so it has no Abbe number.", "Sunlight (AM1.5G) offers 69.0 mA/cm² above the band gap of 0.29 eV, of which a film 500 nm thick on a mirror, with no reflection at its front, absorbs 67.0 by direct transitions. With only the radiative loss of a perfect absorber with that gap, the film's efficiency would be 4.3%.", "The shift exceeds the gap that it corrects, so the strength of the absorption near the edge is uncertain.", "The remaining notes are on the crystal's structure and ground state.", "The crystal lies 9 meV per atom above another structure of this formula, a measured one (COD 2230972) in space group P2_12_12_1."], "on_the_method": {"known_error": "Our tests don't cover a spectrum that fails its checks."}}, "run_times": {"this_property": ["HSE06 single point with band energies, 4 runs (12 atoms, 64 k-points): from 46 s (bands at 15 k-points) to 64 s (bands at 14 k-points) on 16 vCPUs (AMD EPYC), summing to 3.8 min.", "HSE06 single point (12 atoms, 64 k-points): 70 s on 16 vCPUs (AMD EPYC).", "r²SCAN single point with independent-particle optics, 2 runs (12 atoms, 128 k-points): 24 s (1 k-point for the optics, 16 empty bands) and 15 min (48 empty bands) on 4 vCPUs (AMD EPYC).", "Together these used 2.3 vCPU-hours."]}}